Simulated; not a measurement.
{"formula": "CaSiO3", "space_group": "C2/c", "property": "Seebeck coefficient against doping and temperature", "of": {"carriers": "holes"}, "method": {"name": "Boltzmann equation at a constant relaxation time, on r²SCAN's bands with spin–orbit coupling", "program": "The DFT code and BoltzTraP2 26.3.1", "known_error": "In our only tests with gaps over 1 eV in r²SCAN, on three oxides and TiCoSb, whose gaps reach 2.2 eV, it fell short of all 14 measured coefficients, typically by a third. Our checks add no k-points between the lines that a note describes, so a value can occasionally be off by several times what they show, above all where many bands cross near an edge, as in a supercell."}, "notes": ["Each mass is that of one parabolic band with as many holes and the same conductivity or Seebeck coefficient.", "The values without an axis are for grains of all orientations side by side. In so low a symmetry the axes are the conductivity's principal ones, which are found anew at each doping and temperature.", "While one sign of carrier conducts, the coefficient depends on how the relaxation time changes with energy, and not on its length. The second set of values has scattering in proportion to the density of states, which in doped crystals missed measurements by more, nearly always falling short, and sometimes had the wrong sign.", "Doping only moves the Fermi level in the static crystal's bands, which is crude at 10²¹ per cm³. Phonon drag and polarons are left out, and whether the crystal can be so doped or so heated isn't calculated.", "The remaining notes are on the crystal's structure and ground state.", "A real form can lie above another if it is made at high pressure or temperature. DFT can also misrank two forms, as r²SCAN puts rutile above anatase, and hcp Co above bcc.", "The gap in r²SCAN is typically 20 to 30% too narrow, by our tests."], "caution": "Some of these results are doubtful; see the notes after them.", "structure": {"cell": {"a": 11.806, "b": 6.846, "c": 10.513, "beta": 111.26}, "sites": [["Ca", "4c", 0.25, 0.25, 0], ["Ca", "8f", 0.0869, 0.2407, 0.499], ["Si", "4e", 0, 0.8407, 0.25], ["Si", "8f", 0.1281, 0.4528, 0.2447], ["O", "4e", 0, 0.3581, 0.25], ["O", "8f", 0.0499, 0.0558, 0.8948], ["O", "8f", 0.1116, 0.3061, 0.7477], ["O", "8f", 0.1277, 0.4043, 0.096], ["O", "8f", 0.2293, 0.3989, 0.3876]], "relaxed_in": "r²SCAN", "starting_structure": "a measured one from the Crystallography Open Database"}, "values": {"net_doping_per_cm3": [1e+18, 1e+19, 1e+20, 1e+21], "seebeck_coefficient_microvolt_per_K": {"300 K": [718, 520, 324, 141], "600 K": [790, 592, 394, 198], "900 K": [825, 626, 428, 230]}, "seebeck_coefficient_with_scattering_by_density_of_states_microvolt_per_K": {"300 K": [666, 467, 272, 97], "600 K": [749, 551, 353, 161], "900 K": [793, 595, 397, 201]}, "seebeck_coefficient_by_axis_microvolt_per_K": {"best conducting": {"300 K": [726, 528, 332, 154], "600 K": [802, 604, 405, 210], "900 K": [null, null, null, null]}, "second": {"300 K": [701, 502, 305, 131], "600 K": [776, 578, 379, 181], "900 K": [813, 614, 416, 218]}, "third": {"300 K": [718, 520, 322, 118], "600 K": [772, 573, 375, 181], "900 K": [814, 615, 417, 221]}}, "conductivity_over_relaxation_time_1e18_per_ohm_m_s": {"300 K": [0.0063, 0.063, 0.63, 5.6], "600 K": [0.0046, 0.046, 0.45, 4.2], "900 K": [0.0035, 0.034, 0.34, 3.2]}, "conductivity_over_relaxation_time_by_axis_1e18_per_ohm_m_s": {"best conducting": {"300 K": [0.01, 0.1, 1.0, 9.3], "600 K": [0.0081, 0.081, 0.8, 7.6], "900 K": [null, null, null, null]}, "second": {"300 K": [0.0045, 0.045, 0.44, 3.8], "600 K": [0.0029, 0.029, 0.28, 2.5], "900 K": [0.002, 0.02, 0.2, 1.8]}, "third": {"300 K": [0.0043, 0.042, 0.42, 3.6], "600 K": [0.0028, 0.028, 0.27, 2.4], "900 K": [0.0019, 0.019, 0.19, 1.8]}}, "fermi_level_below_the_valence_band_top_eV": {"300 K": [-0.16, -0.1, -0.03, 0.04], "600 K": [-0.37, -0.25, -0.13, 0.0], "900 K": [-0.61, -0.43, -0.25, -0.06]}, "conductivity_mass_in_electron_masses": {"300 K": [4.4, 4.4, 4.5, 5.1], "600 K": [6.2, 6.2, 6.2, 6.8], "900 K": [8.2, 8.2, 8.2, 8.8]}, "seebeck_mass_in_electron_masses": {"300 K": [5.7, 5.7, 5.7, 5.6], "600 K": [5.0, 5.0, 5.0, 4.7], "900 K": [4.3, 4.3, 4.3, 4.1]}, "highest_power_factor_over_relaxation_time_1e10_W_per_m_K2_s": {"300 K": 11, "600 K": 16, "900 K": 17}, "doping_at_that_power_factor_per_cm3": {"300 K": 7e+20, "600 K": 1e+21, "900 K": 1e+21}, "seebeck_coefficient_at_that_power_factor_microvolt_per_K": {"300 K": 164, "600 K": 198, "900 K": 230}, "gap_of_these_bands_eV": 5.45}, "ground_state": {"method": "r²SCAN", "program": "dft", "energy_above_hull_meV_per_atom": 17, "magnetic_order": "none"}, "notes_on_the_results": {"notes": ["The bands have a gap of 5.45 eV, against a gap of 5.45 eV without spin–orbit coupling.", "Within 0.3 eV of their top, the valence bands have maxima at a point near k = (0.11, 0, 0.28) (2 valleys), at Γ (one valley, 0.15 eV lower), at a point near k = (0, 0.42, 0) (2 valleys, 0.21 eV lower) and at a point near k = (0.29, 0.4, −0.28) (4 valleys, 0.28 eV lower). Here k is in the reciprocal axes of the conventional cell. Valleys with a barrier of under 15 meV between them count as one. Where two bands cross, the interpolation can make the crossing look like a valley.", "The sums count the calculated bands' states within 1.2 eV of the band edges, with BoltzTraP2's limit on the Fermi function's argument (fd._FD_XMAX) set to 60. For the second set, our script finds the mean squared velocity at each energy in bins of 0.005 meV, on up to eight randomly shifted k-meshes.", "BoltzTraP2 interpolated the bands from 468 k-points that symmetry leaves distinct, and misses further points near the edges by about 1 meV. The crystal's lattice planes lie up to 9.8 Å apart, so each k-point near a band edge was put on a line of 12 across the zone, at right angles to those planes. As a check, the sums were repeated with lines of half as many, and with a Fourier series that is smoother from one line to the next, each time with other random shifts. That changes the given tables of Seebeck coefficients and conductivities by 5% or less, with a coefficient's size taken as at least 86 μV/K and at most 500. Any that it changes by over 5%, or doesn't give, is null, as is an axis's coefficient wherever its conductivity is. So is any mass or power factor that rests on one, or itself changes by over 10%, or whose best doping isn't settled.", "The highest power factor is sought among the dopings of 10¹⁷ to 10²¹ per cm³ that give the coefficient the carriers' own sign, and leave the Fermi level within 0.5 eV of the gap. At 600 and 900 K it is still rising at one of those limits.", "The remaining notes are on the crystal's structure and ground state.", "The crystal lies 17 meV per atom above another structure of this formula, a measured one (COD 9005777) in space group P-1."]}, "run_times": {"this_property": ["r²SCAN+SOC single point with band energies, 5 runs (30 atoms, 24 k-points): from 55 s (bands at 30 k-points) to 6.7 min (bands at 153 k-points) on 16 vCPUs, summing to 16 min.", "BoltzTraP2, band interpolation and Boltzmann transport, 3 runs (30 atoms, 19 bands): from 27 s (468 irreducible k-points) to 36 s (297 irreducible k-points) on 4 vCPUs (AMD EPYC), summing to 96 s.", "BoltzTraP2, band interpolation and search for valleys (30 atoms, 19 bands, 168 irreducible k-points): 4 s on 4 vCPUs (AMD EPYC).", "Together these used 4.4 vCPU-hours."]}}